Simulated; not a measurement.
{"formula": "In4GeS4", "space_group": "Pa-3", "property": "surface energy and band edges", "of": {"face": "(1 1 0)", "termination": "half a plane of In2Ge2S2, with In at 0.22 Å beneath it as cut"}, "method": {"name": "r²SCAN on a slab, with HSE06 for the band edges that are marked so", "program": "dft", "known_error": "In our tests on ten faces, ionisation energies were on average 0.4 eV off in HSE06 and 0.8 in r²SCAN, and up to 1.1 and 1.7 too low (MgO), and seven faces' affinities 0.3 and 0.4 eV off on average, and up to 0.9 and 1.2; the surface energy is untested."}, "notes": ["Those differ slightly, which adds to the error of any difference between the runs, and can by itself fail a check.", "The band edges are the crystal's own, and leave out the face's states in the gap.", "The cut leaves half of one plane on each side, and a face that ends in a whole plane can have very different values.", "The cut breaks 5.6 In–S (2.49 to 2.56 Å) and 3.7 In–Ge (2.62 to 2.63 Å) bonds per nm², for the two new faces together.", "The slab is bare and stoichiometric. A learned potential (PET-OMat) chose its cut and starting positions, from which r²SCAN relaxed it, with its middle held. A reconstruction may have been missed.", "The remaining notes are on the crystal's structure and ground state.", "The gap in r²SCAN is typically 20 to 30% too narrow, by our tests."], "caution": "Some of these results are doubtful; see the notes after them.", "structure": {"cell": {"a": 12.304}, "sites": [["In", "8c", 0.2237, 0.2237, 0.2237], ["In", "24d", 0.0355, 0.5603, 0.7256], ["Ge", "8c", 0.1009, 0.1009, 0.1009], ["S", "8c", 0.4234, 0.4234, 0.4234], ["S", "24d", 0.0771, 0.7464, 0.1691]], "relaxed_in": "r²SCAN", "starting_structure": "a measured one from the Crystallography Open Database", "slab": {"atoms": 216, "thickness_A": 26.1, "surface_cell": {"a": 12.3, "b": 17.4, "gamma": 90.0}}}, "values": {"surface_energy_J_per_m2": 0.66, "ionisation_energy_eV": 6.07, "electron_affinity_eV": 4.45, "ionisation_energy_hse06_eV": 6.31, "electron_affinity_hse06_eV": 4.3, "gap_at_face_eV": 1.24, "filled_surface_states_above_valence_top_eV": 0.37, "tensile_surface_stress_averaged_over_directions_N_per_m": 0.1, "outer_atoms_move_out_from_slab_middle_A": {"S": 0.29, "In": -1.48, "Ge": -0.62}}, "ground_state": {"method": "r²SCAN", "program": "dft", "energy_above_hull_meV_per_atom": 0, "magnetic_order": "none"}, "notes_on_the_results": {"notes": ["Relaxing forms new Ge–S bonds of 2.28 Å.", "It moves In atoms by up to 1.7 Å, so the values are of a face that has rearranged, and may no longer end as it was cut.", "Another cut of this face, which the learned potential puts about as low or lower, wasn't calculated to the end or failed a check."]}, "run_times": {"this_property": ["The learned potential PET-OMat, first guess at the structure, which DFT may not use (72 atoms): 16 s on 4 vCPUs (AMD EPYC).", "The learned potential PET-OMat, screening and relaxations of candidate slabs, 5 runs: from 15 s (at most 128 atoms) to 10 min (at most 200 atoms, 4 faces) on 16 vCPUs, summing to 17 min.", "r²SCAN relaxation in a fixed cell, 10 runs (cell with vacuum): from 60 s (72 atoms, 4 k-points, 5 steps) to 15 min (216 atoms, 4 k-points, 10 steps) on 16 vCPUs, summing to 55 min.", "r²SCAN relaxation in a fixed cell (144 atoms, 9 k-points, cell with vacuum, 7 steps): 11 s on one H100 GPU.", "r²SCAN single point, 14 runs: from 25 s (72 atoms, 16 k-points) to 11 min (216 atoms, 16 k-points, cell with vacuum) on 16 vCPUs, summing to 46 min.", "r²SCAN single point, 4 runs (72 atoms): from 42 s (1 k-point, cell with vacuum) to 5.7 min (12 k-points) on 4 vCPUs (AMD EPYC), summing to 8.3 min.", "r²SCAN single point, 2 runs: 7 s (144 atoms, 16 k-points, cell with vacuum) and 11 s (72 atoms, 160 k-points) on one H100 GPU.", "r²SCAN single point with band energies, 7 runs: from 19 s (72 atoms, 4 k-points, bands at 1 k-point) to 15 min (216 atoms, 6 k-points, bands at 14 k-points, cell with vacuum) on 16 vCPUs, summing to 56 min.", "HSE06 single point (72 atoms, 4 k-points): 35 s on 32 vCPUs (AMD EPYC).", "HSE06 single point, 2 runs (72 atoms, 1 k-point, cell with vacuum): 5.2 to 6.6 min each on 16 vCPUs (AMD EPYC).", "HSE06 single point (144 atoms, 1 k-point, cell with vacuum): 26 min on 32 vCPUs (Intel Xeon).", "Together these used 64 vCPU-hours and 29 s of an H100.", "These runs were for 6 cuts of its faces together."]}}